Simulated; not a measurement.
{"formula": "La5Si3O13", "space_group": "P6_3/m", "property": "Bader charges", "method": {"name": "r²SCAN, with Bader's analysis of the density", "program": "our DFT code", "known_error": "In our tests on over 100 crystals, our DFT code's and VASP's mean charges of an element differed by 0.01 e in the median, and by about 0.3 e at most, in perchlorates, where our DFT code's match a calculation with all the electrons."}, "notes": ["Sites are numbered by element in the order of the structure's list, and are given only where an element's atoms differ by 0.05 e or more.", "A Bader charge is not an oxidation state: in a salt it's usually smaller, and in an alloy it also counts how the atoms share the space.", "Our own script averages the atoms' charges, and gives any maximum of the density on a bond between two like atoms of a non-metal or metalloid to those atoms.", "The remaining notes are on the crystal's structure and ground state.", "r²SCAN can choose the wrong magnetic order, or give one to a crystal that really has none."], "caution": "The crystal's structure or ground state is in some doubt; see the notes after the results.", "structure": {"cell": {"a": 9.787, "c": 7.215}, "sites": [["La", "4f", "1/3", "2/3", 0.0085], ["La", "6h", 0.0118, 0.2435, 0.25], ["Si", "6h", 0.4, 0.3676, 0.25], ["O", "2a", 0, 0, 0.25], ["O", "6h", 0.1585, 0.6822, 0.25], ["O", "6h", 0.5298, 0.122, 0.25], ["O", "12i", 0.093, 0.344, 0.5693]], "relaxed_in": "r²SCAN", "starting_structure": "a calculated one from the Materials Project"}, "values": {"mean_charges_e": {"La": 2.12, "Si": 3.3, "O": -1.58}, "charges_of_unlike_sites_e": {"La1": 2.02, "La2": 2.19, "O1": -1.37, "O2": -1.61, "O3": -1.6, "O4": -1.59}, "mean_basin_volumes_Å3": {"La": 19.0, "Si": 2.8, "O": 15.1}}, "ground_state": {"method": "r²SCAN", "program": "our DFT code", "energy_above_hull_meV_per_atom": 49, "magnetic_order": "antiferromagnetic"}, "notes_on_the_results": {"notes": ["The remaining notes are on the crystal's structure and ground state.", "In r²SCAN, a gap as narrow as this crystal's is often half the real one, or less."]}, "run_times": {"this_property": ["Our DFT code, r²SCAN single point with Bader charges (42 atoms, 80 k-points, spin-polarised): 66 s on 16 vCPUs (AMD EPYC)."]}}